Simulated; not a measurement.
{"material": "amorphous SiO₂/largely crystalline HfO₂ with an oxide layer of 75% Ge and 25% Pa", "family": "dipole layers between amorphous silica and largely crystalline hafnia", "design": {"dopant": "Pa", "codopant": "Ge", "share": 75}, "added_cations_1e14_per_cm2": {"Ge": 5.44, "Pa": 1.81}, "method": "Learned potentials made this structure. NEP89 quenched the two films, and PET-MAD relaxed them, and then, with every mass set to 25 u, melted the middle of the stack at 5000 K, held it at 3200 K for 4.5 ps, cooled it to 1400 K in 9 ps and then to 100 K, and relaxed it. r²SCAN at 500 eV (PAW, Γ point, dipole correction) then relaxed it for up to 12 steps, towards 0.12 eV/Å. Atoms tagged 0 stayed where the potentials put them, and those tagged 2 moved as one body. The undoped stacks' and crystalline oxides' values were calculated beforehand in the DFT code, with the same PAW files. A threshold shift is the vacuum step of a blank, which is the same stack with a layer of HfO₂, less this stack's.", "check_against_measurements": "This method missed its check: for six elements, differences between mean shifts were 0.32 V off, where 0.25 was allowed and predicting no change gives 0.44. That supports a large change's direction, and not its size. The other quantities are unchecked. No measured shift was compared for Ge. No measured shift was compared for Pa.", "limits": "There is no silicon channel, gate metal or fixed charge, and the layer was put at the interface by hand. The potentials have no explicit long-range electrostatics. PET-MAD's energies favour large dipoles more than r²SCAN's do, so it probably exaggerates differences between layers. The slab's free faces can set its gap. The melt's height is fixed by an assumed volume for each oxide, which the added thickness mostly repeats.", "note": "This is one small glass. Its step scatters from glass to glass by 0.6 to 1.2 V, depending on the layer, so only the mean of many is a prediction. A state's shares are as the DFT code divides it among the atoms, and another division would give other shares.", "zero_of_the_shifts": "The blank only adds HfO₂ to HfO₂, which should shift nothing, yet its vacuum step lies 0.26 ± 0.05 V from that of the stack with no layer, for an unknown cause. So the zero of these shifts is unsure by about that much, and those from the blank were mostly more negative than the measured ones. This layer's mean shift is negative from the blank and positive from the stack with no layer, so the calculation doesn't show which way it moves a threshold.", "threshold_shift_of_all_cells_V": {"mean": -0.126, "standard_error": 0.066, "cells": 125, "mean_from_the_stack_with_no_layer": 0.135}, "r2SCAN": {"vacuum_step_hafnia_less_silica_eV": -1.907, "slab_gap_eV": 3.211, "highest_filled_state_shares": {"O": 0.95, "Si": 0.0, "Hf": 0.02, "Ge": 0.01, "Pa": 0.02}, "lowest_empty_state_shares": {"O": 0.13, "Si": 0.0, "Hf": 0.02, "Ge": 0.0, "Pa": 0.86}, "threshold_shift_V": 1.173, "largest_force_left_eV_per_angstrom": 0.093, "dopants": {"Ge": {"effective_coordination_number": 3.99, "oxygen_bond_angstrom": 1.752, "share_of_its_oxygens_on_Si": 0.52, "share_of_its_oxygens_on_Hf": 0.29}, "Pa": {"effective_coordination_number": 5.53, "oxygen_bond_angstrom": 2.199, "share_of_its_oxygens_on_Si": 0.18, "share_of_its_oxygens_on_Hf": 0.64}}, "Si_O_Si_bridges": 40, "oxygens_on_one_Si": 16, "O_O_bonds": 0}, "structure_from_the_learned_potentials": {"cell_angstrom": [10.5, 10.5, 29.0], "elements": "O O Si O O O O O O O Si O O O Si Si O O Si Si O O Si Si O O Si O Si Si O Si Si Si Si Si O Si Si O Si O Si O O O O O Si O O O O O O Si O O O O O O O Si O O Si O O O O O O Hf Hf Hf O O O Hf O O O O O Hf O O O Hf Hf Hf O O O Hf O O O O O Hf O O O O O O O Hf O O O O Hf O Hf O O Hf Hf O O O Hf O O O O O Hf O Hf Hf Hf Hf O Hf O O O Hf O Hf Ge Pa O O O O O Ge O O O O Ge Ge Ge O O O Ge O O O O O Pa", "tags": "1010001011010010111101101000001110001111111110101111000010000010000101112211222121112211111212222121121221212212111112122111222222211112111222211111111111111111111111111", "positions_angstrom": [[8.546, 8.726, 9.925], [10.096, 2.97, 5.935], [1.502, 9.939, 11.139], [10.276, 7.886, 8.058], [8.275, 9.634, 7.415], [0.673, 5.413, 7.176], [8.268, 4.486, 10.292], [6.567, 9.819, 5.27], [1.098, 6.484, 9.66], [1.143, 0.748, 12.034], [7.968, 6.648, 6.284], [7.632, 8.088, 12.421], [10.433, 0.871, 7.479], [6.603, 4.826, 8.276], [8.168, 7.549, 11.014], [10.237, 1.318, 5.925], [4.809, 3.803, 13.015], [9.56, 2.097, 12.94], [8.305, 1.704, 11.984], [1.931, 7.149, 15.223], [8.426, 7.992, 5.428], [3.8, 1.92, 10.972], [6.256, 4.027, 12.331], [3.906, 7.888, 7.834], [4.366, 7.583, 12.004], [9.047, 0.356, 5.3], [1.273, 0.52, 8.31], [5.052, 3.951, 6.454], [8.095, 9.594, 5.802], [8.754, 8.41, 8.366], [5.811, 4.536, 10.846], [4.323, 8.785, 10.891], [3.207, 2.594, 9.616], [2.573, 0.771, 5.77], [4.541, 2.48, 6.905], [5.128, 10.182, 5.935], [3.089, 9.764, 11.229], [0.391, 1.292, 13.406], [0.59, 7.008, 11.132], [9.517, 6.706, 11.273], [6.894, 5.163, 9.832], [5.693, 9.646, 11.021], [4.461, 7.784, 13.646], [2.82, 4.145, 9.954], [2.928, 7.927, 14.18], [2.347, 10.496, 7.206], [7.0, 2.604, 12.2], [4.578, 6.407, 7.685], [9.391, 3.41, 9.924], [0.198, 3.749, 10.768], [7.006, 6.709, 10.274], [8.844, 1.948, 10.438], [7.896, 7.128, 7.853], [5.435, 1.147, 6.617], [3.135, 2.264, 6.109], [9.962, 4.317, 6.897], [7.834, 0.226, 12.447], [4.354, 2.448, 8.512], [2.32, 7.533, 7.595], [6.473, 6.124, 5.927], [8.878, 5.3, 6.174], [1.109, 0.936, 5.09], [4.136, 8.316, 9.365], [0.96, 6.769, 8.07], [9.624, 3.639, 8.344], [4.681, 8.892, 6.82], [5.628, 5.337, 7.077], [1.884, 1.867, 9.012], [3.78, 10.468, 5.011], [0.058, 10.451, 14.198], [2.183, 3.465, 12.636], [1.026, 10.054, 9.572], [5.68, 5.7, 21.978], [6.935, 2.198, 23.56], [8.111, 3.94, 18.258], [5.772, 2.332, 19.86], [8.403, 5.702, 22.165], [5.681, 2.198, 21.978], [5.643, 0.449, 23.935], [3.131, 7.582, 18.505], [5.641, 7.455, 23.934], [2.111, 9.491, 18.948], [4.54, 2.282, 18.295], [1.503, 7.138, 19.556], [0.388, 3.95, 23.926], [9.519, 7.45, 22.453], [4.835, 3.428, 15.674], [1.499, 4.24, 19.542], [6.911, 4.066, 19.911], [3.388, 0.454, 18.312], [7.352, 0.502, 17.002], [6.937, 9.197, 23.56], [7.17, 9.649, 18.557], [3.155, 2.201, 22.174], [5.683, 9.195, 21.976], [9.518, 3.95, 22.452], [0.389, 0.45, 23.927], [4.419, 7.465, 20.305], [8.405, 9.199, 22.166], [4.413, 3.9, 20.324], [3.906, 1.346, 13.804], [4.267, 7.453, 22.464], [9.32, 5.649, 18.296], [8.084, 7.448, 23.983], [2.83, 3.95, 23.986], [3.992, 5.651, 18.472], [5.642, 3.952, 23.935], [10.231, 3.751, 15.906], [8.082, 3.95, 23.978], [1.68, 9.199, 23.56], [9.614, 3.91, 20.38], [0.388, 7.45, 23.927], [9.629, 7.484, 20.381], [6.606, 5.574, 17.879], [5.64, 5.693, 19.737], [7.08, 4.914, 13.385], [0.383, 2.305, 19.857], [0.431, 5.694, 21.97], [1.185, 2.259, 14.525], [1.681, 5.698, 23.558], [6.936, 5.7, 23.559], [2.187, 1.848, 19.183], [4.78, 0.445, 20.207], [7.252, 1.916, 18.545], [9.518, 0.451, 22.454], [3.153, 9.203, 22.174], [2.829, 0.451, 23.989], [3.154, 5.702, 22.172], [0.428, 2.198, 21.972], [8.084, 0.449, 23.981], [4.269, 0.451, 22.465], [10.076, 0.436, 20.242], [10.183, 9.646, 15.942], [0.315, 9.057, 19.74], [5.772, 9.054, 19.832], [4.269, 3.953, 22.463], [2.292, 3.651, 16.702], [3.116, 3.776, 18.471], [9.97, 8.704, 17.966], [0.43, 9.195, 21.972], [8.401, 2.199, 22.166], [1.682, 2.2, 23.558], [2.827, 7.45, 23.987], [0.124, 5.704, 19.859], [3.682, 2.552, 12.593], [8.085, 7.487, 17.669], [0.689, 0.639, 16.967], [5.948, 0.829, 15.767], [8.183, 9.238, 16.201], [5.439, 9.13, 13.784], [1.68, 5.578, 14.745], [10.284, 2.094, 16.548], [8.913, 1.164, 15.992], [0.542, 7.949, 15.376], [4.526, 9.116, 18.234], [9.815, 2.66, 18.186], [6.609, 9.5, 12.514], [4.487, 1.72, 15.443], [1.35, 3.959, 15.258], [3.352, 0.819, 16.421], [2.635, 7.188, 16.682], [7.846, 6.595, 15.869], [1.693, 4.437, 11.268], [7.56, 3.676, 16.383], [5.101, 6.596, 14.547], [1.471, 5.985, 12.028], [6.901, 7.344, 19.676], [0.833, 8.532, 11.582], [6.312, 5.061, 15.433]]}, "structure_after_r2SCAN": {"cell_angstrom": [10.5, 10.5, 29.0], "elements": "O O Si O O O O O O O Si O O O Si Si O O Si Si O O Si Si O O Si O Si Si O Si Si Si Si Si O Si Si O Si O Si O O O O O Si O O O O O O Si O O O O O O O Si O O Si O O O O O O Hf Hf Hf O O O Hf O O O O O Hf O O O Hf Hf Hf O O O Hf O O O O O Hf O O O O O O O Hf O O O O Hf O Hf O O Hf Hf O O O Hf O O O O O Hf O Hf Hf Hf Hf O Hf O O O Hf O Hf Ge Pa O O O O O Ge O O O O Ge Ge Ge O O O Ge O O O O O Pa", "tags": "1010001011010010111101101000001110001111111110101111000010000010000101112211222121112211111212222121121221212212111112122111222222211112111222211111111111111111111111111", "positions_angstrom": [[8.506, 8.69, 9.931], [10.096, 2.97, 5.935], [1.421, 9.856, 11.113], [10.276, 7.886, 8.058], [8.275, 9.634, 7.415], [0.673, 5.413, 7.176], [8.192, 4.36, 10.305], [6.567, 9.819, 5.27], [1.088, 6.439, 9.647], [1.012, 0.642, 12.008], [7.968, 6.648, 6.284], [7.617, 7.986, 12.429], [10.433, 0.871, 7.479], [6.603, 4.826, 8.276], [8.134, 7.488, 10.994], [10.237, 1.318, 5.925], [4.802, 3.59, 13.057], [9.405, 1.961, 12.894], [8.196, 1.548, 11.892], [1.663, 6.934, 15.133], [8.426, 7.992, 5.428], [3.762, 1.85, 10.954], [6.196, 3.864, 12.27], [3.906, 7.888, 7.834], [4.186, 7.437, 11.956], [9.047, 0.356, 5.3], [1.273, 0.52, 8.31], [5.052, 3.951, 6.454], [8.095, 9.594, 5.802], [8.754, 8.41, 8.366], [5.729, 4.491, 10.848], [4.215, 8.695, 10.907], [3.197, 2.571, 9.612], [2.573, 0.771, 5.77], [4.541, 2.48, 6.905], [5.128, 10.182, 5.935], [3.004, 9.689, 11.266], [0.217, 1.126, 13.359], [0.536, 6.925, 11.105], [9.464, 6.609, 11.211], [6.847, 5.098, 9.848], [5.604, 9.506, 11.074], [4.281, 7.56, 13.601], [2.789, 4.104, 9.993], [2.75, 7.695, 14.163], [2.347, 10.496, 7.206], [6.881, 2.443, 12.017], [4.578, 6.407, 7.685], [9.346, 3.32, 9.907], [0.14, 3.644, 10.79], [6.964, 6.645, 10.275], [8.806, 1.83, 10.372], [7.896, 7.128, 7.853], [5.435, 1.147, 6.617], [3.135, 2.264, 6.109], [9.962, 4.317, 6.897], [7.693, 0.102, 12.438], [4.354, 2.448, 8.512], [2.32, 7.533, 7.595], [6.473, 6.124, 5.927], [8.878, 5.3, 6.174], [1.109, 0.936, 5.09], [4.085, 8.32, 9.36], [0.96, 6.769, 8.07], [9.624, 3.639, 8.344], [4.681, 8.892, 6.82], [5.628, 5.337, 7.077], [1.869, 1.865, 9.005], [3.78, 10.468, 5.011], [-0.182, 10.289, 14.13], [2.158, 3.409, 12.662], [1.006, 10.023, 9.542], [5.195, 5.419, 21.903], [6.45, 1.917, 23.485], [7.672, 3.681, 18.238], [5.327, 2.049, 19.796], [7.918, 5.422, 22.09], [5.196, 1.918, 21.902], [5.158, 0.169, 23.859], [2.689, 7.324, 18.475], [5.156, 7.174, 23.859], [1.683, 9.228, 18.916], [4.105, 2.004, 18.237], [1.051, 6.872, 19.517], [-0.097, 3.67, 23.851], [9.034, 7.17, 22.378], [4.514, 3.135, 15.662], [1.03, 3.961, 19.489], [6.445, 3.783, 19.885], [2.944, 0.188, 18.234], [7.028, 0.232, 16.975], [6.452, 8.916, 23.485], [6.776, 9.356, 18.506], [2.67, 1.92, 22.099], [5.198, 8.915, 21.901], [9.033, 3.67, 22.377], [-0.096, 0.169, 23.852], [3.966, 7.209, 20.248], [7.92, 8.919, 22.091], [3.954, 3.611, 20.264], [3.744, 1.127, 13.725], [3.782, 7.172, 22.389], [8.898, 5.383, 18.229], [7.6, 7.168, 23.908], [2.345, 3.67, 23.911], [3.529, 5.389, 18.453], [5.157, 3.672, 23.86], [9.934, 3.477, 15.779], [7.597, 3.67, 23.903], [1.195, 8.919, 23.484], [9.129, 3.63, 20.291], [-0.097, 7.17, 23.852], [9.15, 7.22, 20.285], [6.181, 5.227, 17.812], [5.197, 5.411, 19.652], [7.006, 4.681, 13.393], [-0.069, 2.028, 19.782], [-0.054, 5.414, 21.895], [1.056, 2.075, 14.427], [1.196, 5.418, 23.483], [6.452, 5.42, 23.484], [1.74, 1.58, 19.122], [4.322, 0.166, 20.135], [6.845, 1.642, 18.514], [9.033, 0.171, 22.379], [2.668, 8.922, 22.099], [2.344, 0.17, 23.914], [2.669, 5.421, 22.097], [-0.057, 1.918, 21.897], [7.599, 0.168, 23.906], [3.784, 0.171, 22.39], [9.619, 0.158, 20.162], [9.858, 9.421, 15.821], [-0.115, 8.781, 19.672], [5.325, 8.784, 19.757], [3.784, 3.672, 22.388], [1.966, 3.458, 16.656], [2.68, 3.506, 18.458], [9.61, 8.41, 17.875], [-0.055, 8.915, 21.897], [7.916, 1.919, 22.09], [1.197, 1.919, 23.483], [2.342, 7.17, 23.912], [-0.324, 5.431, 19.794], [3.596, 2.416, 12.588], [7.715, 7.252, 17.638], [0.335, 0.4, 16.892], [5.588, 0.516, 15.796], [7.867, 8.98, 16.157], [5.321, 8.86, 13.788], [1.376, 5.364, 14.684], [9.908, 1.856, 16.477], [8.557, 0.909, 15.904], [0.29, 7.777, 15.229], [4.089, 8.852, 18.171], [9.396, 2.4, 18.095], [6.51, 9.328, 12.552], [4.153, 1.436, 15.421], [1.072, 3.73, 15.183], [2.971, 0.544, 16.336], [2.264, 6.965, 16.635], [7.439, 6.354, 15.896], [1.63, 4.346, 11.286], [7.252, 3.389, 16.322], [4.876, 6.293, 14.423], [1.393, 5.904, 12.019], [6.421, 7.063, 19.572], [0.739, 8.455, 11.543], [6.015, 4.719, 15.324]]}, "run_times": ["melt and quench of 2 cells with the learned potential PET-MAD, 64 runs (169 atoms): 3,075 to 6,263 s each on 4 vCPUs (AMD EPYC, Intel Xeon).", "r²SCAN relaxation, 128 runs (169 atoms): 196 to 2,552 s each on 16 vCPUs (AMD EPYC, Intel Xeon).", "HSE06 single point, 4 runs (169 atoms): 433 to 587 s each on 16 vCPUs (AMD EPYC)."]}